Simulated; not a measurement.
{"formula": "Tl2Cu2ZrSe4", "space_group": "C2/m", "property": "effective masses", "method": {"name": "r²SCAN without spin–orbit coupling or phonons, as the bare bands' conductivity masses, averaged over each edge's carriers at 300 K", "program": "The DFT code and BoltzTraP2 26.3.1"}, "notes": ["A carrier's mass is the harmonic mean over directions.", "The distance to the next band is the least at one k-point, among the states within 0.1 eV of the edge.", "Spin–orbit coupling on its heavy atoms can change the masses markedly.", "The remaining notes are on the crystal's structure and ground state.", "r²SCAN puts Cu's and Ag's filled d levels too high, so such a compound's gap is typically 0.6 to 1.1 eV too narrow, and can close."], "caution": "Some of these results are doubtful; see the notes after them.", "values": {"electron_mass_mₑ": 0.48, "electron_masses_by_direction_mₑ": {"along b": 0.23, "at 23° from c": 0.67, "at 9° from [101]": 2.8}, "electron_density_of_states_mass_mₑ": 0.61, "effective_density_of_conduction_states_at_300_K_per_cm3": 1.2e+19, "conduction_bottom_at": "Γ", "distance_to_the_next_conduction_band_eV": 0.95, "hole_mass_mₑ": 0.83, "hole_masses_by_direction_mₑ": {"along b": 0.35, "along a": 1.4, "normal to the ab plane": 25}, "hole_density_of_states_mass_mₑ": 1.7, "effective_density_of_valence_states_at_300_K_per_cm3": 5.6e+19, "valence_top_at": "Γ", "distance_to_the_next_valence_band_eV": 0.25}, "structure": {"cell": {"a": 14.376, "b": 3.921, "c": 7.968, "beta": 108.67}, "sites": [["Tl", "4i", 0.1391, 0, 0.5739], ["Cu", "4i", 0.3173, 0, 0.0129], ["Zr", "2a", 0, 0, 0], ["Se", "4i", 0.1962, 0, 0.1816], ["Se", "4i", 0.4815, 0, 0.2248]], "relaxed_in": "r²SCAN", "starting_structure": "a calculated one from the Alexandria database"}, "ground_state": {"method": "r²SCAN", "program": "dft", "energy_above_hull_meV_per_atom": 3, "magnetic_order": "none"}, "notes_on_the_results": {"notes": ["The gap of these bands, 0.25 eV, is well under HSE06's with spin–orbit coupling, 0.74, so a light band's mass is probably too light."], "on_the_method": {"known_error": "These bands' gap is far from HSE06's, which our tests don't cover, and a light band's mass can then be off by a factor of two or more."}}, "run_times": {"this_property": ["r²SCAN single point with band energies, 5 runs (9 atoms, 108 k-points): from 8 s (bands at 320 k-points) to 16 s (bands at 253 k-points) on 16 vCPUs, summing to 59 s.", "BoltzTraP2, band interpolation and Boltzmann transport (9 atoms, 4 bands, 596 irreducible k-points): 6 s on 4 vCPUs (AMD EPYC).", "Together these used 16 vCPU-minutes."]}}